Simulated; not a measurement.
{"formula": "FeAs4", "space_group": "C222_1", "property": "electronic permittivity and Born charges", "method": {"name": "HSE06 perturbation theory, with the ions held, on the structure from r²SCAN", "program": "dft", "known_error": "In our tests of HSE06 on 19 crystals without moments, the electronic permittivity was typically 2% from the measured one, and at worst 35% too low."}, "notes": ["The indices and the reflectance, at normal incidence, hold well below the gap and above the vibrations, and the polarisability is by Clausius and Mossotti's relation. A single permittivity is a mean over directions, and the single index and the reflectance follow from the mean electronic permittivity. The principal indices are listed lowest first, and the birefringence is their spread.", "Tensors have x along a and y in the plane of a and b, and a Born tensor is that of the atom at its site's listed position, with a row for each direction of the field. An element's sites are numbered in the structure's order.", "The structure's stability wasn't tested in HSE06.", "The remaining notes are on the crystal's structure and ground state.", "r²SCAN puts the magnetic metals Cr, Fe and Co too low in energy beside many of their compounds, so one that has been made can seem unstable, most of all where that element is among its competing phases."], "caution": "Some of these results are doubtful; see the notes after them.", "structure": {"cell": {"a": 5.389, "b": 10.97, "c": 5.931}, "sites": [["Fe", "4b", 0, 0.1787, 0.25], ["As", "8c", 0.1815, 0.1881, 0.6242], ["As", "8c", 0.2189, 0.4772, 0.7022]], "relaxed_in": "r²SCAN", "starting_structure": "a calculated one from the Alexandria database"}, "values": {"electronic_permittivity": 17.8, "refractive_index": 4.21, "principal_refractive_indices": [4.202, 4.21, 4.23], "birefringence": 0.028, "reflectance_below_the_gap": 0.38, "electronic_polarisability_Å3_per_formula_unit": 17.8, "electronic_permittivity_tensor": [[17.7, 0, 0], [0, 17.7, 0], [0, 0, 17.9]], "born_charges_e": [{"site": "Fe", "mean": -4.86, "tensor": [[-3.63, 0, 0.64], [0, -5.96, 0], [0.03, 0, -4.99]]}, {"site": "As1", "mean": 1.58, "tensor": [[0.9, -0.17, -0.43], [0.35, 2.61, -0.48], [-0.16, -0.97, 1.21]]}, {"site": "As2", "mean": 0.85, "tensor": [[0.91, 0.29, 0.34], [-0.4, 0.37, -0.15], [0.14, -0.82, 1.28]]}]}, "ground_state": {"method": "r²SCAN", "program": "dft", "energy_above_hull_meV_per_atom": 30, "magnetic_order": "none"}, "notes_on_the_results": {"notes": ["Where the gap without exact exchange is narrow or closed, as it is here, HSE06's electronic permittivity can be far off.", "The remaining notes are on the crystal's structure and ground state.", "Another structure of this formula, one built by analogy with a form of FeP₄, in space group C2/c, lies 13 meV per atom below the crystal.", "At its size, the gap in r²SCAN is typically 20 to 40% too narrow, by our tests, and can be under half the real one."]}, "run_times": {"this_property": ["HSE06 single point (10 atoms, 48 k-points): 71 s on 16 vCPUs (Intel Xeon).", "HSE06 DFPT permittivity and Born charges with their ground state (10 atoms, 48 k-points, further k-points of its own for the field's response): 16 min on 16 vCPUs (Intel Xeon).", "Together these used 4.6 vCPU-hours."]}}